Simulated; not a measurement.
{"formula": "CoCl2", "space_group": "R-3m", "property": "dielectric response", "method": {"name": "r²SCAN+U+rVV10 (U = 2.3 eV on Co) finite displacements for the vibrations and the Born charges, by forces and Berry phases, and HSE06 perturbation theory for the electronic permittivity, at 0 K, in its magnetic order", "program": "dft", "known_error": "In our tests of this method on magnetic insulators in which HSE06 gave a value, most of them with a U, the electronic permittivity was typically 5% from the measured one (12 crystals, whose mean errors reached 10%), and the static one typically 7% (15, many measured at room temperature, whose mean errors reached 21%), but no tested crystal was made of layers or chains."}, "notes": ["The indices and the reflectance, at normal incidence, hold well below the gap and above the vibrations, and the polarisability is by Clausius and Mossotti's relation. A single permittivity is a mean over directions, and the single index and the reflectance follow from the mean electronic permittivity. The principal indices are listed lowest first, and the birefringence is their spread.", "Tensors have x along a and y in the plane of a and b, and a Born tensor is that of the atom at its site's listed position, with a row for each direction of the field.", "The listed frequencies are harmonic, at Γ and transverse, with each degenerate set given once. Stability away from Γ wasn't calculated.", "The remaining notes are on the crystal's structure and ground state.", "In our tests on five chlorides and bromides, the gap in r²SCAN with a U was up to 1.5 eV too narrow.", "r²SCAN+U+rVV10 can choose the wrong magnetic order, or give one to a crystal that really has none."], "caution": "Some of these results are doubtful; see the notes after them.", "structure": {"cell": {"a": 3.555, "c": 17.174}, "sites": [["Co", "3a", 0, 0, 0], ["Cl", "6c", 0, 0, 0.2559]], "relaxed_in": "r²SCAN+U+rVV10 (U = 2.3 eV on Co)", "starting_structure": "a measured one from the Crystallography Open Database"}, "values": {"static_permittivity": 5.45, "electronic_permittivity": 3.41, "ionic_permittivity": 2.03, "refractive_index": 1.85, "principal_refractive_indices": [1.718, 1.909, 1.909], "birefringence": 0.192, "reflectance_below_the_gap": 0.089, "electronic_polarisability_Å3_per_formula_unit": 6.67, "static_permittivity_tensor": [[6.35, 0, 0], [0, 6.35, 0], [0, 0, 3.64]], "electronic_permittivity_tensor": [[3.65, 0, 0], [0, 3.65, 0], [0, 0, 2.95]], "born_charges_e": [{"site": "Co", "mean": 1.99, "tensor": [[2.32, 0, 0], [0, 2.32, 0], [0, 0, 1.33]]}, {"site": "Cl", "mean": -0.99, "tensor": [[-1.16, 0, 0], [0, -1.16, 0], [0, 0, -0.67]]}], "infrared_active_frequencies_cm-1": [220, 250], "permittivity_that_each_adds": [1.8, 0.23], "other_optical_frequencies_cm-1": [164, 256], "highest_polar_longitudinal_frequency_cm-1": 290}, "measured": ["Measured: refractive index 1.51 (at 630 nm)."], "ground_state": {"method": "r²SCAN+U+rVV10", "program": "dft", "energy_above_hull_meV_per_atom": 0, "magnetic_order": "antiferromagnetic"}, "notes_on_the_results": {"notes": ["Those differ slightly, which adds to the error of any difference between the runs, and can by itself fail a check.", "Perturbation theory here doesn't take r²SCAN with spin, so the electronic permittivity is HSE06's, on the same structure. The field's k-mesh was a little too coarse. So HSE06's response is corrected by half of the change that PBEsol+U shows from that mesh to a converged one, since HSE06's electronic permittivity changed by about that share in our tests. Uncorrected, the mean electronic permittivity is 3.37.", "Of the 2.03 that the ions add to the mean permittivity, 1.80 comes from the vibration at 220 cm⁻¹ (kinetic energy 55% Co and 45% Cl) and 0.23 from that at 250 cm⁻¹ (55% Co and 45% Cl). The polar vibrations' mean frequency, weighted by what each adds and taken over inverse squares, is 223 cm⁻¹.", "The lowest optical vibration's kinetic energy is 100% Cl, and the highest one's 100% Cl.", "The structure's symmetry forbids piezoelectricity.", "For comparison, the crystal was relaxed again and calculated wholly in PBEsol, with a U of 3.32 eV on Co, without dispersion forces. Its volume there is 5.9% larger. Its gap on the k-mesh is then 2.32 eV. That gives a mean electronic permittivity of 3.62 and a static one of 5.38, with the lowest vibration at 163 cm⁻¹. That relaxation, and any run in PBEsol with phonons or Berry phases, count in this record's times, but not in its values."]}, "run_times": {"this_property": ["r²SCAN+U+rVV10 finite-difference Γ-point phonons with their ground state (6 atoms, 100 k-points, spin-polarised): 19 s on 16 vCPUs (AMD EPYC).", "r²SCAN+U+rVV10 single point with Berry-phase polarisation (6 atoms, 7×7×7 k-mesh, spin-polarised): 10 s on 4 vCPUs (AMD EPYC).", "r²SCAN+U+rVV10 single point with Berry-phase polarisation, 3 runs (6 atoms, 7×7×7 k-mesh, spin-polarised): 13 to 20 s each on 16 vCPUs (AMD EPYC), summing to 48 s.", "HSE06 single point (6 atoms, 16 k-points, spin-polarised): 19 s on 16 vCPUs (AMD EPYC).", "HSE06 DFPT permittivity and Born charges with their ground state (6 atoms, 16 k-points, spin-polarised): 2.5 min on 16 vCPUs (AMD EPYC).", "PBEsol+U single point, 7 runs (6 atoms, spin-polarised): from 4 s (100 k-points) to 9 s (432 k-points) on 4 vCPUs (AMD EPYC), summing to 38 s.", "PBEsol+U search for the lowest filling of the orbitals, 3 runs (6 atoms, 16 k-points, spin-polarised, light settings): 2 to 7 s each on 4 vCPUs, summing to 11 s.", "PBEsol+U single point with band energies, 4 runs (6 atoms, spin-polarised): from 11 s (432 k-points, bands at 61 k-points) to 12 s (289 k-points, bands at 60 k-points) on 4 vCPUs (AMD EPYC), summing to 46 s.", "PBEsol+U DFPT permittivity and Born charges with their ground state (6 atoms, 16 k-points, spin-polarised): 19 s on 4 vCPUs (AMD EPYC).", "PBEsol+U DFPT permittivity and Born charges with their ground state (6 atoms, 128 k-points, further k-points of its own for the field's response, spin-polarised): 50 s on 4 vCPUs (AMD EPYC).", "PBEsol+U relaxation, 3 runs (6 atoms, spin-polarised): from 8 s (100 k-points, 2 steps) to 18 s (100 k-points, 9 steps) on 4 vCPUs (AMD EPYC), summing to 37 s.", "PBEsol+U DFPT Γ-point phonons, permittivity and Born charges with their ground state (6 atoms, 128 k-points, further k-points of its own for the field's response, spin-polarised): 27 s on 16 vCPUs (AMD EPYC).", "Together these used 85 vCPU-minutes."]}}